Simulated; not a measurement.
{"film": "TiSi2", "face": "C49-TiSi₂(021)", "precursor": "TiF4", "co_reactants": ["SiH2Cl2"], "about": "A calculated cycle of thermal atomic layer deposition (ALD), in growth on one face of the film itself, so it says nothing of nucleation on another material. Its values are calculated, and use a measurement only where they say so. The precursor and the process may never have been tried, and volatility wasn't calculated. * marks an adsorbed species, (g) a gas and (s) a solid. Formulas show which atoms are joined, and no multiple bonds.", "caveat": "In rev-vdW-DF2's tests of this slab with Cl, CO and an adatom, a finer k-mesh than the energies' moved an energy of adsorption by up to 0.010 eV (0.7%), a wider cell (where the site was the same) by 0.01 eV (0.8%), and more held layers by 0.04 eV (3.3%), where the percentages are of those energies' mean size. By rev-vdW-DF2's static energies this ending would take up more Si even at the film's Si-poor limit, so a lone fragment here binds to a face that would probably be partly covered. The solid TiSi2 of a cycle's reactions is the usual form, against which this one's static energy is -0.015 eV an atom in rev-vdW-DF2. The film is taken to be this form of the crystal, though it may grow in another, or be amorphous.", "series": ["Thermal ALD on C49-TiSi₂(021) with SiH2Cl2, in which the metal's precursor changes", "Thermal ALD on C49-TiSi₂(021) from TiF4, in which the co-reactant changes", "Thermal ALD from TiF4 and SiH2Cl2, in which the film or its face changes"], "conditions": "TiF4 at 10 Pa for 2 s, then SiH2Cl2 at 100 Pa for 10 s, each followed by 5 s in vacuum.", "method": {"slab": "The slab was cut from the crystal at rev-vdW-DF2's lattice (a = 3.537, b = 13.585, c = 3.572 Å), and is 8.6 Å thick, with its lowest 56% of atoms held and Si outermost. In rev-vdW-DF2 it had the lowest surface energy, by only 0.1%, of 34 endings of 9 low-index faces that aren't polar, each in its smallest cell, at chemical potentials midway between those of the film's equilibria with its two neighbouring solids.", "dft": "Plane-wave PAW DFT in our DFT code. Each adsorbed fragment and each step was calculated alone on a slab about 11 to 14 Å wide. Learned potentials proposed poses and paths, and rev-vdW-DF2 gave the structures and the adsorbates' harmonic vibrations. r²SCAN+rVV10, optB88-vdW and RPBE are single points on those. optB88-vdW is close kin to rev-vdW-DF2, so their agreement shows little. RPBE has no dispersion, and can leave a molecule unbound on those structures, which acts as a false barrier to its landing, so its kinetics means little for bulky precursors.", "network": "The steps were listed by rule: the loss of each ligand, the scissions of small fragments, chosen transfers of H and of ligands, and the ways to volatile products. A step outside that list may be faster. A metal complex or silane that any of our cycles doses is taken only in the pose in which it lands, even where a step makes it on the face. Some have a form that is lower by 0.2 to about 2 eV, so such a step can be far too slow.", "rates": "Harmonic transition-state theory, on the adsorbates' own modes less a saddle's lowest, with those under 50 cm⁻¹ raised to that, and ideal gases with their full entropy. There's no tunnelling, and equivalent paths count once. Diffusion and a molecule's landing in its adsorbed state are assumed to have no barrier. An atom joins or leaves a solid, with no barrier, as a bare adatom. On a flat face a lone one usually lies well above the solid, so the last ligand may leave more easily at a real step or island. A metal atom can also do so with one of the face's O, as at a kink, and in a further run with one halogen. Either can give etching, which may or may not be real. Where DFT's layers of a compound film's own elements, or of Al or Zn, gather into islands, atoms also pass straight between those and the solids, which can speed etching as well as growth, though a step's values are a lone adatom's. Other atoms first have to leave theirs.", "simulation": "Our own mean-field rate equations, with 15 sites a nm² and nothing fitted to measurements, ran from the clean face for up to 100 cycles. Residues can go on building up for thousands, so even a growth that isn't marked as still changing may later fall, or stop. By-products never return, one with a metal, Si or B but no C or H leaves no faster than its vapour pressure in that functional allows (where it isn't also a reactant, and the calculated solids and 100 Pa of O2 can make it up; RPBE's is often many powers of ten above the others', and can give false etching), and the face keeps its structure. In a cycle, residues stay on top and block the face, and a solid that their chemical potentials favour is only noted. The precursor was also run by itself, on the steps that all its cycles on this face share, and once more with its metal's carbides, nitrides, oxides and phosphides free to grow and one atomic layer of the film within reach. Any carbon of its own can also become graphite, with no barrier, in a third such run, and in no other. In those three its own O, and its N except on a nitride, are crowded as its other fragments are. No other solid has a surface of its own, so the model can miss the growth of an oxide that ends a real window. The cycles ended sooner only where they repeated exactly, or were very slow to integrate. Any others are marked as still changing if their deposit varied by over 5% plus 0.005 atoms a nm² in the last 30, unless they swing. A swing's mean can depend on the time steps. The metal and each calculated compound of the film's two elements can grow, with no barrier to nucleation or to mixing, though a bare metal atom reaches a compound only through its pure solid, and one atomic layer of the earlier film can react in each cycle, or in the whole of a reactant's run by itself. Many windows rest on that depth. Si or B that nothing takes up stays adsorbed, so its dose limits itself by assumption. Bare foreign adatoms that are under 1e-20 a site name no solid, unless the face also holds islands of them, or bare carbon chains.", "crowding": "A fragment's binding weakens as in DFT's layers of it, or of one with the same two or more atoms other than H, and steeply beyond the densest, which a small cell can make too sharp for a large ligand. Any other, and NH3, is raised by the layer's spreading pressure times its van der Waals footprint, and if it's volatile by at most its binding. Any attraction in DFT's layers is left out, unless single atoms gather into islands. A gas with a calculated vapour pressure counts as volatile above 1e-4 Pa, a sharp switch that can itself start or stop the growth. Only this cycle's own layers lend their curves, so another cycle on this face may crowd the same fragment differently. A molecule that may lie on top of the layer takes almost no room, so one that evaporates slowly can pile up past a layer. A metal complex's saddle is raised as its reactants are, and any other by the mean of its two sides. There are no hydrogen bonds between unlike species, so NH3 and H2O are hindered too much. In 5678 of our rev-vdW-DF2 calculations of a fragment or a saddle in a layer of another, made after this rule was chosen, the mean rise was 0.52 eV, and 0.80 eV by this rule, whose mean error was 0.50 eV (77% of the rises' mean size). 40% of those layers were of O, CO, Cl or F, and 75% on pure metals. A full layer can jam, since a step's products need their whole size in it, which can give a false lack of growth. Growth can be very sensitive to those sizes: making one residue 7% smaller cut one cycle's a hundredfold, and giving fragments that differ only in H their own sizes, in place of one, moved some onsets by over 200 K, in several functionals alike. The model also assumes that H crowds only H, that bare metal atoms crowd only each other, that a co-reactant's own O, N, halogen, Si, B, Al or Zn species crowd only each other (but for O beside a halide or oxide precursor), and that all the rest crowd each other. In DFT's layers those groups do crowd each other. The assumption stands in for a real layer's defects and for reactions on top of it, so the groups' amounts can add up to more than a real face holds. One further run has a single group."}, "checks_against_measurements": ["This model missed our pass mark against published processes (70% of each outcome right, and temperatures within 50 K, better than guessing their median and 75% in order). So did an earlier version, whose cases guided its changes. It ran at its own doses, on flat faces, and is fitted to no case, but wasn't built blind to any. Growth counted, self-limited or not, at any temperature that the paper tried, unless one foreign solid stayed favoured. The figures are rev-vdW-DF2's. Its new cases are too few for a pass. Of 6 processes that grew the metal, it grew it in 3, but all of those are just old cases with one more dose. In 6 that grew an oxide or a nitride, it grew no metal, but nothing else either. For 7 precursors, its temperatures of decomposition were a mean 219 K from the published ones (42% of the absolute temperature; +162 K with its sign), or 120 K (23%; +40 K) if their carbon can become graphite, against 85 K for guessing their median. Many of the published ones are only upper bounds, and one is disputed. On the old cases, which are no test of the changes, it grew the metal in 19 of the 24 that did (RPBE in 4, and rev-vdW-DF2 in 2 if every adsorbate crowds every other), and wrongly in 3 of the 11 that didn't. It was off by 78 K (16%; +58 K) in 18 lowest reported temperatures of growth, against 47 K for guessing, and by 267 K (50%; +255 K) in 8 of decomposition, or 126 K (24%; +37 K) with graphite, against 86 K. Temperatures outside 50 to 650 °C count as those ends, and without graphite 9 of the 15 precursors didn't decompose below 650 °C. Most of the processes that grew the metal burn the ligands of Ru, Rh or Ir, and none confirms the model's growth from a chloride, or of a silicide or an aluminide.", "The model also missed our pass mark on published processes for Co, Cu, Ni, Pt, W and four nitrides, with no silicide or aluminide among them. They were listed beforehand, but the model was then changed after runs on closely related cycles, and a few weren't calculated. In rev-vdW-DF2 it grew the metal in 13 of 15 that did (7 if every adsorbate crowds every other, and 4 in RPBE), though two of those were only a Cu precursor's own decomposition. The count stayed at 13 until more of nitrogen's steps were added, which made it 14, but that came after these results had been seen, so the gain is no test. It grew the metal in just 2 of 12 more that had been set aside as poorer tests. It grew a conducting nitride in 2 of 10 that did, and only from 450 °C. Of 28 that gave an oxide, another nitride or nothing, it wrongly grew the conductor in 11 (4 with that crowding), and nothing in 14. With O₂ or O₃ as the only co-reactant, all 12 processes of Co, Cu, Ni and W really gave oxides, but it gave the metal in 7. It was off by a mean 122 K (23% of the absolute temperature; +89 K with its sign) in 11 lowest reported temperatures of growth, most of all on the nitrides, against 79 K for guessing their median. In 11 temperatures of decomposition, many only bounds and none on Cu or Ni, it was off by 264 K (51%; +264 K), or 135 K (26%; +84 K) with graphite, against 66 K. Those figures count as 650 °C the 2 that didn't grow below that, and the 7 that didn't decompose (1 with graphite).", "Against the tabulated enthalpies of 26 whole reactions of 12 precursors (halides, carbonyls and RuO₄), for each molecule of precursor, the mean absolute error was 1.57 eV (47% of the mean size) in rev-vdW-DF2, 1.59 (47%) in r²SCAN+rVV10, 1.94 (57%) in optB88-vdW and 1.76 (52%) in RPBE. Every one was too far uphill in every method, so the methods' spread doesn't show this error. VASP repeated three of them in all but RPBE, and was a further 0.05 to 0.36 eV uphill (2% to 13% of the error). In rev-vdW-DF2, 93 differences between them of over 0.3 eV (5.1 on average) were 15% off, and 95% had the right sign. So rev-vdW-DF2 missed our pass mark (0.5 eV and 15%). For 3 that burn two precursors' ligands, the mean absolute error was 5.53 eV (8.9% of the mean size) in rev-vdW-DF2, 4.46 (7.1%) in r²SCAN+rVV10, 5.67 (9.1%) in optB88-vdW and 4.88 (7.8%) in RPBE. So rev-vdW-DF2 missed our pass mark (the same).", "Against 15 barriers of small molecules on Ru, Rh, Ir and NiAl, derived from measurements (three are those of functionals that match molecular beams, one of them RPBE), the mean absolute error was 0.41 eV (46% of the mean size) in rev-vdW-DF2, 0.50 (55%) in r²SCAN+rVV10, 0.35 (39%) in optB88-vdW and 0.16 (18%) in RPBE. On average rev-vdW-DF2 put the 7 from the gas 0.56 eV (77%) too low, the 5 splittings on the surface 0.29 eV (31%) too low and the 3 recombinations 0.28 eV (22%) too high. In rev-vdW-DF2, 29 differences between them of over 0.2 eV (0.87 on average) were 58% off, and 86% had the right sign. So rev-vdW-DF2 missed our pass mark (0.2 eV and 25%, with differences under 50% off and 85% right in sign). RPBE met it. Trends between faces are barely tested. No measured case had a halogen, a precursor or a large ligand, or was on Mo or a silicide.", "Against 9 binding energies of H, O and small molecules on Ru, Rh and Ir, derived from measurements, the mean absolute error was 0.33 eV (29% of the mean size) in rev-vdW-DF2, 0.49 (43%) in r²SCAN+rVV10, 0.33 (29%) in optB88-vdW and 0.29 (25%) in RPBE. In rev-vdW-DF2, all of them were too strong. RPBE's error is mostly that of NH₃ and two alkanes, which it binds too weakly or not at all. In rev-vdW-DF2, 7 differences between them of over 0.2 eV (0.61 on average) were 25% off, and 100% had the right sign. So rev-vdW-DF2 missed our pass mark (0.2 eV and 25%, with differences under 50% off and 85% right in sign). Trends between faces are barely tested. No measured case had a halogen, a precursor or a large ligand, or was on Mo or a compound."], "this_network": {"fragments": 48, "steps": {"with a saddle": 61, "with no saddle on their lowest proposed path": 2, "with an estimated top": 3, "dropped, since a fragment of theirs falls apart by itself": 2}, "layers": 9}, "how_steps_are_given": "Each functional's list is the reaction energy and the barrier (electronic, in eV), and log10 of the rate constant per second at 200, 300 and 400 °C. All are for the bare face, and count from reactants that lie apart, so crowding changes them. A rate is the constant times each reactant's coverage, and a landing's is for one site at its dose's pressure. The bonds and the prefactor are rev-vdW-DF2's, and the prefactor goes with the electronic barrier at 300 °C. The lists of fastest steps rank only scissions, chosen transfers and desorption, and not additions or most other reverse steps, which may be faster.", "cycle": {"simulation": "rev-vdW-DF2's at 300 °C", "outcome": "self-limited growth", "its last cycle's balance for each Ti atom, to two figures, without traces but with side reactions, which an endless supply of gas can make huge": "5.6 TiF4(g) + 370 SiH2Cl2(g) → TiSi2(s) + 4.6 TiCl4(g) + 3.9 SiF4(g) + 360 SiCl2(g) + 3.4 SiF2(g) + 370 H2(g) + 0.17 HCl(g)", "route": "One closed route along that cycle's net flows, for one unit of TiSi2. Others run beside it, so its net reaction needn't be the balance.", "net": {"reaction": "4 TiF4(g) + 6 SiH2Cl2(g) → TiSi2(s) + 3 TiCl4(g) + 4 SiF4(g) + 6 H2(g)", "electronic energy, and free energy at 200, 300 and 400 °C with each gas at 1 bar, in eV": {"rev-vdW-DF2": [-4.73, -5.54, -5.67, -5.83], "r²SCAN+rVV10": [-5.56, -6.37, -6.5, -6.66], "optB88-vdW": [-4.51, -5.31, -5.45, -5.6], "RPBE": [-2.79, -3.6, -3.73, -3.89]}, "agreement": "The functionals agree on the sign at 300 °C, where they differ by up to 2.77 eV, or 52% of its mean size.", "by_other_methods": {"about": "Enthalpy at 298 K, partly from measurement. The gases and the solid's free atoms are in each method, in Gaussians, with rev-vdW-DF2's vibrations. The atoms condense by their elements' measured enthalpies of sublimation (CRC Handbook, 2000), and a compound forms from its elements in rev-vdW-DF2. It has no spin–orbit coupling, whose lowering of a heavy atom would put deposition further downhill. No rate or simulation uses it. Against the tabulated enthalpies of 12 reductions of gaseous halides and oxides by H₂, the mean absolute error was 0.46 eV (20% of the mean size) in ωB97M-V, 0.55 (23%) in ωB97M(2) and 0.35 (15%) in CCSD(T). So ωB97M-V missed our pass mark (0.5 eV and 15%). On the 26 reactions by which the slabs' methods were checked, the mean absolute error was 0.72 eV (21% of the mean size) in ωB97M-V, 0.85 (25%) in ωB97M(2) and 0.32 (9.4%) in CCSD(T). On the 3 that burn ligands, the mean absolute error was 1.68 eV (2.7% of the mean size) in ωB97M-V, 1.68 (2.7%) in ωB97M(2) and 0.32 (2.1%) in CCSD(T) (on the 1 that gave a value). No scored case had Rh or Ir.", "enthalpy_at_25_°C_eV": {"CCSD(T)": -7.16, "ωB97M-V": -5.39, "ωB97M(2)": -5.85}}}, "doses": [{"dose": "TiF4", "sum": "4 TiF4(g) + 8 Si* → 4 TiSi(s) + 4 SiF4(g)", "steps": [{"step": "TiF4(g) → TiF4*", "times": "4", "rev-vdW-DF2": [-0.27, 0.0, 3.9, 3.8, 3.7], "r²SCAN+rVV10": [-0.36, 0.0, 3.9, 3.8, 3.8], "optB88-vdW": [-0.37, 0.0, 3.9, 3.8, 3.8], "RPBE": [0.17, 0.17, -0.6, 0.0, 0.4]}, {"step": "TiF4* → TiF3* + F*", "times": "4", "rev-vdW-DF2": [-0.93, 0.18, 10.1, 10.4, 10.6], "r²SCAN+rVV10": [-1.22, 0.2, 9.9, 10.2, 10.5], "optB88-vdW": [-0.92, 0.14, 10.6, 10.8, 11.0], "RPBE": [-0.11, 0.5, 6.7, 7.6, 8.3], "bonds_at_the_saddle": "Ti–F 3.38 Å", "log10_prefactor": 12.0}, {"step": "TiF3* → TiF2* + F*", "times": "4", "rev-vdW-DF2": [0.23, 0.73, 5.2, 6.6, 7.5], "r²SCAN+rVV10": [0.26, 0.77, 4.7, 6.2, 7.2], "optB88-vdW": [0.27, 0.73, 5.2, 6.6, 7.5], "RPBE": [0.12, 0.6, 6.6, 7.7, 8.5], "bonds_at_the_saddle": "Ti–F 3.04 Å", "log10_prefactor": 13.0}, {"step": "TiF2* → TiF* + F*", "times": "4", "rev-vdW-DF2": [-0.01, 0.59, 7.2, 8.3, 9.1], "r²SCAN+rVV10": [-0.05, 0.6, 7.1, 8.2, 8.9], "optB88-vdW": [0.07, 0.65, 6.6, 7.8, 8.6], "RPBE": [-0.1, 0.39, 9.3, 10.0, 10.5], "bonds_at_the_saddle": "Ti–F 1.95 Å", "log10_prefactor": 13.5}, {"step": "TiF* → Ti* + F*", "times": "4", "rev-vdW-DF2": [0.89, 1.04, 1.2, 3.1, 4.5], "r²SCAN+rVV10": [0.84, 1.05, 1.1, 3.0, 4.4], "optB88-vdW": [0.91, 1.05, 1.1, 3.1, 4.4], "RPBE": [1.05, 1.05, 1.2, 3.1, 4.5], "bonds_at_the_saddle": "Ti–F 2.92 Å", "log10_prefactor": 12.3}, {"step": "Ti* → Ti(s)", "times": "4", "reaction_energy_eV": {"rev-vdW-DF2": 0.47, "r²SCAN+rVV10": 0.6, "optB88-vdW": 0.43, "RPBE": 0.49}}, {"step": "1/2 Ti(s) + Si* → 1/2 TiSi2(s)", "times": "8", "reaction_energy_eV": {"rev-vdW-DF2": -0.81, "r²SCAN+rVV10": -0.82, "optB88-vdW": -0.71, "RPBE": -0.78}}, {"step": "TiSi2(s) → TiSi(s) + Si*", "times": "4", "reaction_energy_eV": {"rev-vdW-DF2": 0.1, "r²SCAN+rVV10": 0.0, "optB88-vdW": -0.03, "RPBE": 0.07}}, {"step": "Si* + F* → SiF*", "times": "4", "rev-vdW-DF2": [-0.23, 0.93, 2.8, 4.5, 5.7], "r²SCAN+rVV10": [-0.2, 1.13, 0.6, 2.7, 4.2], "optB88-vdW": [-0.15, 0.82, 3.9, 5.4, 6.5], "RPBE": [-0.35, 1.02, 1.9, 3.7, 5.1], "bonds_at_the_saddle": "F–Si 2.17 Å", "log10_prefactor": 12.7}, {"step": "SiF* + F* → SiF2*", "times": "4", "rev-vdW-DF2": [0.11, 0.88, 3.6, 5.2, 6.4], "r²SCAN+rVV10": [0.09, 1.04, 1.9, 3.8, 5.2], "optB88-vdW": [0.02, 0.87, 3.7, 5.3, 6.4], "RPBE": [-0.01, 0.83, 4.1, 5.6, 6.7], "bonds_at_the_saddle": "F–Si 1.85 Å", "log10_prefactor": 12.9}, {"step": "SiF2* + F* → SiF3*", "times": "4", "rev-vdW-DF2": [-0.12, 0.6, 6.4, 7.6, 8.3], "r²SCAN+rVV10": [-0.1, 0.79, 4.4, 5.9, 6.9], "optB88-vdW": [-0.2, 0.59, 6.5, 7.6, 8.4], "RPBE": [-0.2, 0.6, 6.4, 7.5, 8.3], "bonds_at_the_saddle": "Si–F 2.07 Å", "log10_prefactor": 12.8}, {"step": "SiF3* + F* → SiF4*", "times": "4", "note": "Its top is the highest of several saddles.", "rev-vdW-DF2": [0.45, 0.89, 2.6, 4.3, 5.4], "r²SCAN+rVV10": [0.52, 1.0, 1.5, 3.3, 4.6], "optB88-vdW": [0.43, 0.86, 2.9, 4.5, 5.6], "RPBE": [0.07, 0.89, 2.6, 4.3, 5.4], "bonds_at_the_saddle": "F–Si 1.73 Å", "log10_prefactor": 12.1}, {"step": "SiF4* → SiF4(g)", "times": "4", "rev-vdW-DF2": [0.19, 0.19, 13.0, 13.1, 13.1], "r²SCAN+rVV10": [0.22, 0.22, 12.9, 13.1, 13.1], "optB88-vdW": [0.26, 0.26, 12.5, 12.8, 13.0], "RPBE": [-0.06, 0.0, 13.0, 13.1, 13.1], "log10_prefactor": 14.8}]}, {"dose": "SiH2Cl2", "sum": "4 TiSi(s) + 6 SiH2Cl2(g) → TiSi2(s) + 3 TiCl4(g) + 6 H2(g) + 8 Si*", "steps": [{"step": "SiH2Cl2(g) → SiH2Cl2*", "times": "6", "rev-vdW-DF2": [-0.33, 0.0, 4.9, 4.8, 4.6], "r²SCAN+rVV10": [-0.33, 0.0, 4.9, 4.9, 4.6], "optB88-vdW": [-0.41, 0.0, 4.9, 4.9, 4.8], "RPBE": [0.16, 0.16, 0.0, 0.5, 0.9]}, {"step": "SiH2Cl2* → SiHCl2* + H*", "times": "6", "note": "Its lowest proposed path had no saddle. Any further barrier is the height of a pose on that path over the lowest one.", "rev-vdW-DF2": [-1.03, 0.04, 12.2, 12.4, 12.4], "r²SCAN+rVV10": [-1.17, 0.05, 12.1, 12.2, 12.3], "optB88-vdW": [-0.89, 0.09, 11.7, 11.9, 12.0], "RPBE": [-0.62, 0.23, 10.2, 10.6, 11.0], "log10_prefactor": 12.7}, {"step": "SiHCl2* → SiCl2* + H*", "times": "6", "rev-vdW-DF2": [-0.21, 0.46, 8.7, 9.5, 10.0], "r²SCAN+rVV10": [-0.31, 0.57, 7.6, 8.5, 9.2], "optB88-vdW": [-0.16, 0.48, 8.5, 9.3, 9.9], "RPBE": [-0.25, 0.52, 8.2, 9.0, 9.6], "bonds_at_the_saddle": "Si–H 2.22 Å", "log10_prefactor": 13.6}, {"step": "SiCl2* → SiCl* + Cl*", "times": "6", "rev-vdW-DF2": [-0.72, 0.4, 8.2, 9.0, 9.5], "r²SCAN+rVV10": [-0.73, 0.6, 6.2, 7.3, 8.0], "optB88-vdW": [-0.6, 0.45, 7.7, 8.5, 9.1], "RPBE": [-0.56, 0.66, 5.4, 6.7, 7.5], "bonds_at_the_saddle": "Si–Cl 2.38 Å", "log10_prefactor": 12.5}, {"step": "SiCl* → Cl* + Si*", "times": "6", "rev-vdW-DF2": [-0.18, 0.71, 5.0, 6.3, 7.2], "r²SCAN+rVV10": [-0.22, 0.82, 3.9, 5.4, 6.4], "optB88-vdW": [-0.23, 0.74, 4.7, 6.0, 7.0], "RPBE": [0.05, 0.78, 4.3, 5.7, 6.7], "bonds_at_the_saddle": "Si–Cl 2.57 Å", "log10_prefactor": 12.6}, {"step": "2 H* → H2*", "times": "6", "note": "Its top is the highest of several saddles.", "rev-vdW-DF2": [0.77, 0.95, 3.6, 5.5, 6.8], "r²SCAN+rVV10": [0.99, 1.16, 1.5, 3.7, 5.3], "optB88-vdW": [0.72, 0.92, 4.0, 5.9, 7.1], "RPBE": [0.57, 0.84, 4.9, 6.5, 7.7], "bonds_at_the_saddle": "H–H 0.77 Å", "log10_prefactor": 13.9}, {"step": "H2* → H2(g)", "times": "6", "rev-vdW-DF2": [0.05, 0.05, 11.1, 11.0, 11.0], "r²SCAN+rVV10": [0.04, 0.04, 11.2, 11.1, 11.0], "optB88-vdW": [0.06, 0.06, 11.0, 10.9, 10.9], "RPBE": [-0.01, 0.0, 11.7, 11.5, 11.4], "log10_prefactor": 11.5}, {"step": "TiSi(s) + Si* → TiSi2(s)", "times": "4", "reaction_energy_eV": {"rev-vdW-DF2": -0.1, "r²SCAN+rVV10": 0.0, "optB88-vdW": 0.03, "RPBE": -0.07}}, {"step": "1/2 TiSi2(s) → 1/2 Ti(s) + Si*", "times": "6", "reaction_energy_eV": {"rev-vdW-DF2": 0.81, "r²SCAN+rVV10": 0.82, "optB88-vdW": 0.71, "RPBE": 0.78}}, {"step": "Ti(s) → Ti*", "times": "3", "reaction_energy_eV": {"rev-vdW-DF2": -0.47, "r²SCAN+rVV10": -0.6, "optB88-vdW": -0.43, "RPBE": -0.49}}, {"step": "Ti* + Cl* → TiCl*", "times": "3", "rev-vdW-DF2": [-0.67, 0.54, 7.0, 8.0, 8.7], "r²SCAN+rVV10": [-0.66, 0.69, 5.4, 6.7, 7.6], "optB88-vdW": [-0.74, 0.46, 7.9, 8.7, 9.3], "RPBE": [-0.89, 0.64, 5.9, 7.1, 7.9], "bonds_at_the_saddle": "Ti–Cl 2.95 Å", "log10_prefactor": 12.8}, {"step": "TiCl* + Cl* → TiCl2*", "times": "3", "rev-vdW-DF2": [0.32, 0.61, 6.3, 7.5, 8.2], "r²SCAN+rVV10": [0.4, 0.54, 7.1, 8.1, 8.8], "optB88-vdW": [0.3, 0.57, 6.8, 7.8, 8.6], "RPBE": [0.35, 0.37, 8.9, 9.6, 10.1], "bonds_at_the_saddle": "Ti–Cl 3.16 Å", "log10_prefactor": 12.8}, {"step": "TiCl2* + Cl* → TiCl3*", "times": "3", "rev-vdW-DF2": [0.18, 0.63, 5.9, 7.1, 7.9], "r²SCAN+rVV10": [0.18, 0.71, 5.0, 6.3, 7.3], "optB88-vdW": [0.02, 0.45, 7.8, 8.6, 9.2], "RPBE": [0.4, 0.49, 7.4, 8.3, 9.0], "bonds_at_the_saddle": "Ti–Cl 3.35 Å", "log10_prefactor": 12.6}, {"step": "TiCl3* + Cl* → TiCl4*", "times": "3", "rev-vdW-DF2": [1.39, 1.39, -0.5, 2.0, 3.7], "r²SCAN+rVV10": [1.55, 1.55, -1.8, 0.9, 2.8], "optB88-vdW": [1.29, 1.31, -0.1, 2.3, 4.0], "RPBE": [0.34, 0.88, 4.5, 6.1, 7.2], "bonds_at_the_saddle": "Ti–Cl 2.37 Å", "log10_prefactor": 14.3}, {"step": "TiCl4* → TiCl4(g)", "times": "3", "rev-vdW-DF2": [0.44, 0.44, 11.6, 12.2, 12.6], "r²SCAN+rVV10": [0.45, 0.45, 11.5, 12.1, 12.5], "optB88-vdW": [0.56, 0.56, 10.3, 11.2, 11.7], "RPBE": [-0.24, 0.0, 13.0, 13.1, 13.1], "log10_prefactor": 16.1}]}]}, "competing_reactions": {"fastest_steps_of_each_reactant_and_ligand": {"TiF4*": [{"step": "TiF4* → TiF4(g)", "rev-vdW-DF2": [0.27, 0.27, 12.7, 13.0, 13.1], "r²SCAN+rVV10": [0.36, 0.36, 11.7, 12.2, 12.5], "optB88-vdW": [0.37, 0.37, 11.6, 12.1, 12.4], "RPBE": [-0.17, 0.0, 13.0, 13.1, 13.1], "log10_prefactor": 15.4}, {"step": "TiF4* → TiF3* + F*", "values": "as above"}, {"step": "TiF4* + Si* → TiF3* + SiF*", "note": "Its top is the highest of several saddles.", "rev-vdW-DF2": [-1.16, 0.27, 8.9, 9.4, 9.7], "r²SCAN+rVV10": [-1.41, 0.2, 9.7, 10.0, 10.3], "optB88-vdW": [-1.07, 0.27, 9.0, 9.4, 9.8], "RPBE": [-0.46, 0.75, 3.8, 5.2, 6.1], "bonds_at_the_saddle": "Ti–F 1.91 Å, F–Si 2.05 Å", "log10_prefactor": 11.8}], "SiH2Cl2*": [{"step": "SiH2Cl2* → SiH2Cl2(g)", "rev-vdW-DF2": [0.33, 0.33, 12.7, 13.1, 13.1], "r²SCAN+rVV10": [0.33, 0.33, 12.7, 13.1, 13.1], "optB88-vdW": [0.41, 0.41, 11.8, 12.4, 12.7], "RPBE": [-0.16, 0.0, 13.0, 13.1, 13.1], "log10_prefactor": 15.9}, {"step": "SiH2Cl2* → SiHCl2* + H*", "values": "as above"}, {"step": "SiH2Cl2* → SiH2Cl* + Cl*", "note": "Its top is the highest of several saddles.", "rev-vdW-DF2": [-1.32, 0.3, 8.7, 9.2, 9.5], "r²SCAN+rVV10": [-1.44, 0.41, 7.5, 8.2, 8.7], "optB88-vdW": [-1.19, 0.47, 7.0, 7.8, 8.3], "RPBE": [-0.82, 0.83, 3.1, 4.6, 5.6], "bonds_at_the_saddle": "Cl–Si 2.56 Å", "log10_prefactor": 11.8}]}, "the_precursor_alone": {"about": "One dose and purge of the precursor on the clean face at 400 °C, in rev-vdW-DF2's simulation.", "gases_given_off_less_taken_up_per_nm2": {"SiF2(g)": 2.5, "TiF4(g)": -2.1, "TiF3(g)": 0.4, "SiF4(g)": 0.047}, "left_on_each_nm2": {"Si*": 3.5, "TiF*": 2.2}, "one_of_its_routes": "5/4 TiSi2(s) + TiF4(g) → 1/4 Ti5Si4(s) + TiF* + 3/2 SiF2(g)", "steps": [{"step": "TiF4(g) → TiF4*", "values": "as above"}, {"step": "TiF4* → TiF3* + F*", "values": "as above"}, {"step": "TiF3* → TiF2* + F*", "values": "as above"}, {"step": "TiF2* → TiF* + F*", "values": "as above"}, {"step": "5/6 TiSi2(s) → 1/6 Ti5Si4(s) + Si*", "times": "3/2", "reaction_energy_eV": {"rev-vdW-DF2": 0.17, "r²SCAN+rVV10": 0.1, "optB88-vdW": 0.05, "RPBE": 0.15}}, {"step": "Si* + F* → SiF*", "times": "3/2", "values": "as above"}, {"step": "SiF* + F* → SiF2*", "times": "3/2", "values": "as above"}, {"step": "SiF2* → SiF2(g)", "times": "3/2", "rev-vdW-DF2": [1.91, 1.91, -2.5, 0.8, 3.1], "r²SCAN+rVV10": [2.39, 2.39, -7.7, -3.4, -0.5], "optB88-vdW": [1.86, 1.86, -2.0, 1.3, 3.5], "RPBE": [1.52, 1.52, 1.7, 4.3, 6.1], "log10_prefactor": 17.6}]}, "by_thermodynamics": {"about": "Each reactant's most favourable overall reaction by itself or with the film, whatever its rate, among the calculated solids and this network's gases, by rev-vdW-DF2's free energy at 300 °C.", "TiF4": {"reaction": "2 TiSi2(s) + TiF4(g) → 3 TiSi(s) + SiF4(g)", "electronic energy, and free energy at 200, 300 and 400 °C with each gas at 1 bar, in eV": {"rev-vdW-DF2": [-0.56, -0.35, -0.31, -0.28], "r²SCAN+rVV10": [-1.02, -0.81, -0.77, -0.74], "optB88-vdW": [-0.76, -0.55, -0.51, -0.48], "RPBE": [-0.28, -0.07, -0.03, 0.01]}, "agreement": "The functionals agree on the sign at 300 °C, where they differ by up to 0.74 eV, or 183% of its mean size."}, "SiH2Cl2": {"reaction": "1/2 TiSi2(s) + SiH2Cl2(g) → 2 Si(s) + 1/2 TiCl4(g) + H2(g)", "electronic energy, and free energy at 200, 300 and 400 °C with each gas at 1 bar, in eV": {"rev-vdW-DF2": [-0.24, -0.46, -0.5, -0.54], "r²SCAN+rVV10": [-0.2, -0.42, -0.46, -0.5], "optB88-vdW": [-0.43, -0.65, -0.69, -0.73], "RPBE": [-0.13, -0.35, -0.39, -0.43]}, "agreement": "The functionals agree on the sign at 300 °C, where they differ by up to 0.30 eV, or 59% of its mean size."}}, "decomposition_in_the_gas": {"method": "Single points in Gaussian bases in our DFT code, on PBE0-D3(BJ) structures, for the single steps that a search with the learned potential OrbMol-v2 found likeliest. Saddles have transition-state theory's rates, and bonds that break without one a ceiling, from rejoining at every collision. The rates are for 10 Pa of the vapour in 100 Pa of N2, and are forward ones alone, so less is lost where the products rejoin. Surfaces, chains and routes of several steps aren't counted, and can be far faster. Against 5 measured rates of silanes' and aluminium alkyls' eliminations at high pressure, the rates were off by a mean factor of 18.1 in ωB97M-V, 19.8 in PBE0-D3(BJ) and 86.0 in r²SCAN-D4. As free-energy barriers, in ωB97M-V, 8 differences between them of over 0.2 eV (0.68 on average) were 29% off, and 100% had the right sign. So ωB97M-V missed our pass mark (tenfold, with differences under 50% off and 85% right in sign). No transition metal's rate was checked, nor the slowing at low pressure. These rates aren't in the simulation.", "TiF4": {"fastest_at_400_°C": "TiF4 → TiF3 + F", "log10 of a ceiling on the calculated channels' forward rate per second at 200, 300 and 400 °C": {"ωB97M-V": [-42.3, -32.2, -25.2], "PBE0-D3(BJ)": [-42.5, -32.3, -25.3], "r²SCAN-D4": [-46.8, -35.9, -28.3], "ωB97M(2)": [-43.5, -33.2, -26.0], "CCSD(T)": [-43.4, -33.1, -26.0]}}, "SiH2Cl2": {"fastest_at_400_°C": "SiH2Cl2 → SiHCl + HCl", "log10 of the calculated channels' forward rate per second at 200, 300 and 400 °C": {"ωB97M-V": [-18.9, -13.3, -9.4], "PBE0-D3(BJ)": [-17.4, -12.1, -8.4], "r²SCAN-D4": [-18.2, -12.7, -8.9], "ωB97M(2)": [-19.7, -14.0, -10.0], "CCSD(T)": [-19.3, -13.6, -9.7]}}}}, "simulated_growth": {"about": "Simulated every 25 °C. Growth is the metal's atoms a nm² in the last cycle, and counts from 0.15. It's unlimited, as in chemical vapour deposition, if it's over 30 or if a dose of the precursor by itself still deposits over a quarter as much after 200 to 1,900 s of it, on the shared steps, which lack any traps or routes that this cycle's add. That deposit may then still be changing, by tenfold or more. What one reactant deposits otherwise is named at about that share, and etching is a net loss of the metal. Such rates assume an endless supply of gas. Self-limited growth needn't be saturated, since the cycle may clear the residues that stop a reactant by itself. A window is where growth is self-limited, the metal's share of the deposit is within 9 at.% of the film's, the precursor doesn't go on depositing with its residues, and no foreign solid is named. One is named only if it's favoured at the end of every dose (in unlimited growth, of the precursor's), among the elements and the incomplete set of compounds, nearly all binary, that were calculated. The face also has to hold over one atom a nm² of each of its foreign elements, even if only in whole ligands, so a solid may be favoured within a window too. Of several, the one that gains most for each of its atoms is named, though another may be more stable. Where the cycles swing, and no solid passes that test in all of them, one that passes it in over half of them is named. All four functionals put every checked deposition from a halide, a carbonyl or RuO4 too far uphill, by about half of its enthalpy's mean size, so a lack of growth, or etching, may be false even where they agree.", "doubt": "TiF3 leaves as fast as its vapour pressure in the model allows at 375 to 450 °C in r²SCAN+rVV10; 325 to 350 °C in optB88-vdW. That rate is an upper bound, and the pressure can be several powers of ten off, so any etching, onset or end of growth there is unsure. At 175 °C in optB88-vdW the cycles don't settle, but swing, and their mean is given. Such swings need the model's uniform layer, and may not be real. In rev-vdW-DF2 at 325 to 400 °C a dose converts or removes nearly all of the main solid in the one layer within reach, so with a deeper reach it might go on. Near or below the simulated amounts of Cl*, DFT's layers rebuild the face or react, so their saturation is unsure, and a real face may go on reacting. Whether rev-vdW-DF2 has a window rests on which adsorbates are assumed to crowd each other.", "rev-vdW-DF2": {"outcomes": {"50 to 200 °C": "no growth of TiSi2, with solid TiCl3 favoured", "325 to 375 °C": "self-limited growth; a dose converts or removes nearly all of the main solid within reach, so the amounts may depend on that assumed depth", "400 to 425 °C": "no growth of TiSi2; a dose converts or removes nearly all of the main solid within reach, so the amounts may depend on that assumed depth", "450 to 650 °C": "etching; a dose converts or removes nearly all of the main solid within reach, so the amounts may depend on that assumed depth"}, "°C": [100, 150, 200, 250, 300, 350, 400], "Ti in a cycle": [0.0061, 0.0096, 0.088, 0.41, 0.46, 0.32, 0.043], "Si in a cycle": [0.012, 0, 0.17, 0.82, 0.91, 0.64, 0.086], "Ti from the precursor alone": [0, 0.029, 0, 0, 0, -0.015, "etches all within reach"], "at_200_°C_where_the_cycles_give_no_growth": {"left_on_each_nm2": {"Cl*": 6.9, "F*": 0.17, "Si*": 0.08, "SiCl*": 0.063}, "most_limiting_step": "Ti* + Cl* → TiCl*, in the dose and purge of TiF4. Its barrier on the bare face is 0.54 eV. Made ten times faster both ways, it raises the growth a few cycles later from 0.088 to 0.41, the most of 19 tried that pile up no residue. Over the last 20 of 200 more cycles the mean growth is 0.41 with that haste, and 0.088 without."}}, "r²SCAN+rVV10": {"outcomes": {"50 to 200 °C": "no growth of TiSi2, with solid TiCl3 favoured", "225 to 250 °C": "self-limited growth, off the film's composition, with solid TiCl3 favoured", "275 to 475 °C": "self-limited growth; a dose converts or removes nearly all of the main solid within reach, so the amounts may depend on that assumed depth", "500 °C": "no growth of TiSi2; a dose converts or removes nearly all of the main solid within reach, so the amounts may depend on that assumed depth", "525 to 650 °C": "etching; a dose converts or removes nearly all of the main solid within reach, so the amounts may depend on that assumed depth"}, "°C": [100, 150, 200, 250, 300, 350, 400], "Ti in a cycle": [0.0065, 0.019, 0.086, 0.68, 1.1, 1.4, 1.7], "Si in a cycle": [0.013, 0.022, 0.088, 0.91, 2.2, 2.8, 3.3], "Ti from the precursor alone": [0, 0, 0.01, -0.015, 0.005, 0, "etches all within reach"], "still_changing_in_the_last_cycle": "125 and 175 °C", "earlier_cycles_that_did_grow_where_the_last_doesn't,_if_ten_or_more": {"200 °C": 10}, "at_200_°C_where_the_cycles_give_no_growth": {"left_on_each_nm2": {"Cl*": 7.6, "F*": 1.7, "TiF3*": 0.87, "TiF*": 0.56}, "most_limiting_step": "SiH2Cl2* → SiHCl2* + H*, in the dose and purge of SiH2Cl2. Its barrier on the bare face is 0.05 eV. Made ten times faster both ways, it raises the growth a few cycles later from 0.086 to 0.42, the most of 28 tried that pile up no residue. Over the last 20 of 200 more cycles the mean growth is 0.43 with that haste, and 0.086 without."}}, "optB88-vdW": {"outcomes": {"50 to 150 °C": "no growth of TiSi2, with solid TiCl3 favoured", "175 °C": "self-limited growth, with solid TiCl3 favoured", "200 to 350 °C": "self-limited growth; a dose converts or removes nearly all of the main solid within reach, so the amounts may depend on that assumed depth", "375 to 400 °C": "no growth of TiSi2; a dose converts or removes nearly all of the main solid within reach, so the amounts may depend on that assumed depth", "425 to 650 °C": "etching; a dose converts or removes nearly all of the main solid within reach, so the amounts may depend on that assumed depth"}, "°C": [100, 150, 200, 250, 300, 350, 400], "Ti in a cycle": [0.0083, 0.027, 0.88, 0.94, 0.86, 0.3, -0.1], "Si in a cycle": [0, 0.027, 1.7, 1.9, 1.7, 0.59, -0.21], "Ti from the precursor alone": [0, 0, 0, 0, 0, -0.026, "etches all within reach"], "still_changing_in_the_last_cycle": "100 °C", "where_the_layer_swings_from_cycle_to_cycle_so_that_the_last_ones'_mean_is_given": "175 °C", "at_150_°C_where_the_cycles_give_no_growth": {"left_on_each_nm2": {"Cl*": 7.3, "TiF*": 0.21, "F*": 0.061}, "most_limiting_step": "Ti* + Cl* → TiCl*, in the dose and purge of SiH2Cl2. Its barrier on the bare face is 0.46 eV. Made ten times faster both ways, it raises the growth a few cycles later from 0.027 to 0.22, the most of 22 tried that pile up no residue. Over the last 20 of 200 more cycles the mean growth is 0.24 with that haste, and 0.027 without."}}, "RPBE": {"outcomes": {"50 to 650 °C": "no growth of TiSi2"}, "°C": [100, 150, 200, 250, 300, 350, 400], "Ti in a cycle": [0, 0, 0, 0, 0, 0, 0], "Si in a cycle": [0, 0, 0, 0, 0, 0, 0], "Ti from the precursor alone": [0, 0, 0, 0, 0, 0, 0], "where_the_film_loses_almost_only_Si,_which_can't_last": "550 to 650 °C", "at_400_°C_where_the_cycles_give_no_growth": {"left_on_each_nm2": {"Si*": 3.8}, "most_limiting_step": "TiF4* → TiF3* + F*, in the dose and purge of TiF4. Its barrier on the bare face is 0.50 eV. Made ten times faster both ways, it raises the growth a few cycles later from 4.8e-05 to 0.00041, the most of 16 tried that pile up no residue. Over the last 20 of 200 more cycles the mean growth is 0.00038 with that haste, and 4.8e-05 without."}}, "rev-vdW-DF2, if every adsorbate crowds every other": {"50 to 375 °C": "no growth of TiSi2", "400 to 450 °C": "no growth of TiSi2; a dose converts or removes nearly all of the main solid within reach, so the amounts may depend on that assumed depth", "475 to 650 °C": "etching; a dose converts or removes nearly all of the main solid within reach, so the amounts may depend on that assumed depth"}, "rev-vdW-DF2, if a metal atom can join or leave the film with one halogen, as at a kink": {"50 to 175 °C": "no growth of TiSi2, with solid TiCl3 favoured", "350 to 375 °C": "self-limited growth; a dose converts or removes nearly all of the main solid within reach, so the amounts may depend on that assumed depth", "400 to 425 °C": "no growth of TiSi2; a dose converts or removes nearly all of the main solid within reach, so the amounts may depend on that assumed depth", "450 to 650 °C": "etching; a dose converts or removes nearly all of the main solid within reach, so the amounts may depend on that assumed depth"}}, "one_simulated_cycle": {"about": "Cycle 4 of rev-vdW-DF2's simulation at 300 °C, on each nm². Only the largest amounts are given.", "doses": [{"dose": "TiF4", "gases_given_off_less_taken_up": {"TiF4(g)": -2.6, "SiF4(g)": 1.8, "SiF2(g)": 1.5, "TiCl4(g)": 0.3}, "left_after_its_purge": {"Si*": 3.6, "Cl*": 0.16, "TiF*": 0.15}, "change_in_solids": {"TiSi(s)": 6.3, "TiSi2(s)": -4.4, "Ti5Si4(s)": 0.035}}, {"dose": "SiH2Cl2", "gases_given_off_less_taken_up": {"SiH2Cl2(g)": -170, "H2(g)": 170, "SiCl2(g)": 160, "TiCl4(g)": 1.8, "SiF2(g)": 0.089, "HCl(g)": 0.08, "SiHCl3(g)": 0.0084}, "left_after_its_purge": {"Si*": 4.4, "Cl*": 1.3, "SiCl*": 0.095}, "change_in_solids": {"TiSi(s)": -6.3, "TiSi2(s)": 4.8, "Ti5Si4(s)": -0.035}}]}, "simulated_window_up_to_400_°C": {"rev-vdW-DF2": "225 to 375 °C", "r²SCAN+rVV10": "275 to 400 °C", "optB88-vdW": "200 to 350 °C", "RPBE": "none", "agreement": "The functionals disagree on whether there is one.", "rev-vdW-DF2, if every adsorbate crowds every other": "none", "rev-vdW-DF2, if a metal atom can join or leave the film with one halogen, as at a kink": "200 to 375 °C", "self-limited growth, without the window's other conditions": {"rev-vdW-DF2": "225 to 375 °C", "r²SCAN+rVV10": "225 to 400 °C", "optB88-vdW": "175 to 350 °C", "RPBE": "none"}}}